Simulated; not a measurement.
{"material": "amorphous SiO₂/largely crystalline HfO₂ with an oxide layer of 75% Tl and 25% Sc", "family": "dipole layers between amorphous silica and largely crystalline hafnia", "design": {"dopant": "Sc", "codopant": "Tl", "share": 75}, "added_cations_1e14_per_cm2": {"Sc": 1.81, "Tl": 5.44}, "method": "Learned potentials made this structure. NEP89 quenched the two films, and PET-MAD relaxed them, and then, with every mass set to 25 u, melted the middle of the stack at 5000 K, held it at 3200 K for 4.5 ps, cooled it to 1400 K in 9 ps and then to 100 K, and relaxed it. r²SCAN at 500 eV (PAW, Γ point, dipole correction) then relaxed it for up to 12 steps, towards 0.12 eV/Å. Atoms tagged 0 stayed where the potentials put them, and those tagged 2 moved as one body. The undoped stacks' and crystalline oxides' values were calculated beforehand in the DFT code, with the same PAW files. A threshold shift is the vacuum step of a blank, which is the same stack with a layer of HfO₂, less this stack's.", "check_against_measurements": "This method missed its check: for six elements, differences between mean shifts were 0.32 V off, where 0.25 was allowed and predicting no change gives 0.44. That supports a large change's direction, and not its size. The other quantities are unchecked. Measured with Sc alone, in other stacks: −0.05 V for a whole film of its oxide, with fixed charge taken out (Adachi et al., ECS Transactions 11(4), 157, 2007). No measured shift was compared for Tl.", "limits": "There is no silicon channel, gate metal or fixed charge, and the layer was put at the interface by hand. The potentials have no explicit long-range electrostatics. PET-MAD's energies favour large dipoles more than r²SCAN's do, so it probably exaggerates differences between layers. The slab's free faces can set its gap. The melt's height is fixed by an assumed volume for each oxide, which the added thickness mostly repeats.", "note": "This is one small glass. Its step scatters from glass to glass by 0.6 to 1.2 V, depending on the layer, so only the mean of many is a prediction. A state's shares are as the DFT code divides it among the atoms, and another division would give other shares.", "zero_of_the_shifts": "The blank only adds HfO₂ to HfO₂, which should shift nothing, yet its vacuum step lies 0.26 ± 0.05 V from that of the stack with no layer, for an unknown cause. So the zero of these shifts is unsure by about that much, and those from the blank were mostly more negative than the measured ones.", "threshold_shift_of_all_cells_V": {"mean": -1.043, "standard_error": 0.072, "cells": 125, "mean_from_the_stack_with_no_layer": -0.776}, "r2SCAN": {"vacuum_step_hafnia_less_silica_eV": -0.737, "slab_gap_eV": 3.155, "highest_filled_state_shares": {"O": 0.59, "Si": 0.03, "Hf": 0.01, "Tl": 0.36, "Sc": 0.0}, "lowest_empty_state_shares": {"O": 0.28, "Si": 0.01, "Hf": 0.03, "Tl": 0.67, "Sc": 0.01}, "threshold_shift_V": -0.924, "largest_force_left_eV_per_angstrom": 0.218, "dopants": {"Sc": {"effective_coordination_number": 4.39, "oxygen_bond_angstrom": 2.02, "share_of_its_oxygens_on_Si": 0.11, "share_of_its_oxygens_on_Hf": 0.89}, "Tl": {"effective_coordination_number": 2.65, "oxygen_bond_angstrom": 2.574, "share_of_its_oxygens_on_Si": 0.5, "share_of_its_oxygens_on_Hf": 0.5}}, "Si_O_Si_bridges": 46, "oxygens_on_one_Si": 4, "O_O_bonds": 0}, "structure_from_the_learned_potentials": {"cell_angstrom": [10.5, 10.5, 29.0], "elements": "O O O O O O Si O O O O Si O Si O O O O O O Si Si O O O Si O O Si Si O O Si O O O Si Si O O O Si O Si O Si O O O O O Si Si Si O O Si Si O Si O Si O Si O O O Si O O O Si O Hf Hf O O Hf O Hf Hf O O Hf O O Hf O O O O O Hf Hf Hf O O O O O O Hf O Hf O O O Hf O Hf O Hf Hf Hf O O Hf O O O O O O Hf O O O O O O O O Hf O O O Hf Hf O O Hf Hf O O Tl O Tl Tl Sc O O Tl O Sc O Tl Tl O", "tags": "01110010100100101010101110010100001011001011010001100111001001001101110112221122112222222111111122212222122211122111112121111222112112212122211111111111111111", "positions_angstrom": [[5.513, 0.102, 5.528], [10.06, 0.73, 10.038], [0.027, 5.938, 12.303], [6.199, 7.136, 10.381], [1.048, 9.253, 6.292], [4.401, 6.578, 8.416], [4.301, 3.641, 9.63], [0.268, 1.223, 5.487], [5.486, 1.042, 12.551], [9.171, 1.807, 7.473], [7.974, 6.078, 5.359], [4.508, 2.281, 12.262], [6.774, 4.021, 6.337], [9.333, 6.546, 8.1], [7.963, 0.34, 12.257], [2.059, 8.61, 8.605], [9.882, 8.47, 11.58], [5.366, 3.629, 8.419], [9.558, 6.503, 9.739], [2.837, 3.448, 8.978], [5.078, 7.702, 9.363], [8.251, 4.642, 6.137], [4.294, 4.959, 10.604], [7.6, 6.792, 12.602], [4.917, 3.793, 12.839], [6.03, 10.327, 8.542], [4.247, 4.987, 6.374], [6.33, 0.129, 10.1], [10.263, 1.562, 8.625], [2.322, 8.52, 10.167], [8.074, 7.434, 7.546], [4.642, 2.486, 6.12], [9.298, 1.867, 5.853], [9.106, 3.44, 5.415], [0.643, 0.926, 12.72], [2.879, 0.58, 6.027], [6.509, 0.005, 11.74], [1.228, 4.824, 12.336], [4.71, 0.629, 8.001], [7.489, 8.835, 5.432], [3.072, 1.997, 12.921], [4.408, 0.924, 6.411], [1.528, 7.215, 10.69], [1.572, 2.048, 13.553], [7.22, 0.104, 7.488], [4.233, 5.168, 12.22], [5.75, 8.758, 8.305], [9.016, 5.047, 7.526], [2.831, 7.26, 6.471], [1.752, 1.862, 10.645], [1.795, 9.822, 10.956], [1.318, 0.357, 6.407], [1.547, 7.996, 7.198], [1.516, 3.217, 9.829], [2.706, 5.34, 12.809], [1.341, 4.466, 10.787], [7.268, 7.373, 6.112], [4.265, 6.544, 6.794], [6.039, 9.003, 12.225], [5.257, 3.793, 6.806], [1.049, 0.831, 7.944], [6.252, 7.403, 12.022], [5.643, 7.14, 6.152], [7.098, 10.354, 5.876], [4.565, 2.418, 10.647], [3.925, 8.362, 10.326], [0.276, 7.023, 7.48], [0.826, 0.61, 11.105], [4.974, 6.531, 12.622], [0.164, 3.093, 8.985], [8.124, 0.929, 5.215], [10.422, 7.106, 11.057], [6.375, 8.959, 17.49], [0.356, 1.902, 23.354], [0.357, 7.157, 23.353], [5.609, 3.055, 23.776], [4.392, 0.325, 17.681], [1.976, 9.01, 17.232], [9.11, 8.306, 23.777], [9.107, 9.742, 22.249], [0.337, 0.172, 19.476], [9.022, 9.944, 20.161], [2.101, 8.304, 23.779], [7.356, 7.158, 23.358], [7.356, 0.653, 21.768], [3.856, 0.652, 21.766], [2.106, 4.491, 22.256], [5.607, 8.306, 23.785], [9.107, 5.864, 23.726], [5.321, 1.949, 19.638], [6.468, 5.55, 17.267], [9.917, 2.017, 19.382], [5.154, 9.687, 16.003], [2.768, 6.553, 19.664], [7.281, 9.229, 19.273], [6.111, 0.932, 15.75], [7.36, 3.379, 21.961], [3.856, 5.904, 21.771], [0.36, 5.895, 21.773], [8.008, 7.311, 18.823], [0.358, 3.37, 21.964], [3.856, 7.155, 23.357], [5.604, 0.615, 23.723], [2.105, 9.74, 22.248], [1.059, 7.508, 16.376], [0.356, 8.619, 21.954], [2.109, 5.862, 23.727], [5.608, 4.495, 22.252], [8.854, 7.093, 16.05], [3.891, 0.383, 19.638], [9.355, 5.147, 17.95], [5.606, 9.743, 22.254], [9.11, 4.493, 22.255], [7.387, 5.244, 18.986], [5.743, 4.574, 20.114], [5.548, 9.625, 20.156], [5.915, 1.828, 17.54], [5.813, 8.074, 15.128], [2.104, 3.052, 23.784], [3.147, 8.17, 18.572], [3.857, 3.378, 21.967], [7.39, 0.67, 18.573], [2.183, 4.448, 20.173], [4.008, 3.61, 19.377], [4.294, 3.077, 17.37], [9.105, 0.612, 23.721], [3.857, 8.626, 21.968], [0.356, 0.645, 21.77], [8.873, 4.163, 20.172], [7.307, 3.19, 18.309], [7.355, 5.905, 21.773], [2.729, 1.995, 19.277], [10.019, 7.124, 17.668], [9.107, 3.054, 23.781], [5.605, 5.864, 23.726], [3.813, 5.492, 18.515], [7.357, 1.909, 23.35], [0.284, 4.18, 19.114], [7.356, 8.626, 21.967], [2.105, 0.61, 23.72], [3.855, 1.905, 23.352], [7.972, 2.133, 19.892], [2.106, 9.971, 20.178], [0.942, 6.224, 18.941], [8.026, 4.752, 11.426], [1.681, 1.85, 15.118], [2.049, 8.207, 13.784], [9.136, 4.643, 15.471], [6.977, 7.289, 16.504], [3.186, 9.416, 15.688], [0.854, 3.524, 13.23], [8.322, 1.422, 14.266], [1.128, 3.537, 17.516], [2.295, 2.072, 17.033], [0.083, 8.925, 18.386], [8.9, 8.759, 13.648], [4.066, 5.447, 16.076], [1.34, 0.422, 17.656]]}, "structure_after_r2SCAN": {"cell_angstrom": [10.5, 10.5, 29.0], "elements": "O O O O O O Si O O O O Si O Si O O O O O O Si Si O O O Si O O Si Si O O Si O O O Si Si O O O Si O Si O Si O O O O O Si Si Si O O Si Si O Si O Si O Si O O O Si O O O Si O Hf Hf O O Hf O Hf Hf O O Hf O O Hf O O O O O Hf Hf Hf O O O O O O Hf O Hf O O O Hf O Hf O Hf Hf Hf O O Hf O O O O O O Hf O O O O O O O O Hf O O O Hf Hf O O Hf Hf O O Tl O Tl Tl Sc O O Tl O Sc O Tl Tl O", "tags": "01110010100100101010101110010100001011001011010001100111001001001101110112221122112222222111111122212222122211122111112121111222112112212122211111111111111111", "positions_angstrom": [[5.513, 0.102, 5.528], [10.031, 0.74, 10.025], [0.001, 6.008, 12.256], [6.196, 7.095, 10.356], [1.048, 9.253, 6.292], [4.401, 6.578, 8.416], [4.297, 3.604, 9.633], [0.268, 1.223, 5.487], [5.308, 0.922, 12.544], [9.171, 1.807, 7.473], [7.974, 6.078, 5.359], [4.39, 2.22, 12.281], [6.774, 4.021, 6.337], [9.333, 6.546, 8.1], [7.837, 0.49, 12.351], [2.059, 8.61, 8.605], [9.791, 8.553, 11.51], [5.366, 3.629, 8.419], [9.53, 6.534, 9.736], [2.837, 3.448, 8.978], [5.072, 7.702, 9.363], [8.251, 4.642, 6.137], [4.342, 4.923, 10.597], [7.626, 6.692, 12.576], [4.878, 3.72, 12.84], [6.03, 10.327, 8.542], [4.247, 4.987, 6.374], [6.318, 0.12, 10.106], [10.263, 1.562, 8.625], [2.32, 8.57, 10.164], [8.074, 7.434, 7.546], [4.642, 2.486, 6.12], [9.298, 1.867, 5.853], [9.106, 3.44, 5.415], [0.549, 0.928, 12.685], [2.879, 0.58, 6.027], [6.46, -0.013, 11.75], [1.197, 4.889, 12.231], [4.71, 0.629, 8.001], [7.489, 8.835, 5.432], [2.965, 1.986, 12.996], [4.408, 0.924, 6.411], [1.481, 7.306, 10.696], [1.405, 2.112, 13.49], [7.22, 0.104, 7.488], [4.247, 5.111, 12.21], [5.75, 8.758, 8.305], [9.016, 5.047, 7.526], [2.831, 7.26, 6.471], [1.67, 1.958, 10.682], [1.823, 9.916, 10.897], [1.318, 0.357, 6.407], [1.547, 7.996, 7.198], [1.489, 3.278, 9.798], [2.702, 5.304, 12.724], [1.317, 4.594, 10.665], [7.268, 7.373, 6.112], [4.265, 6.544, 6.794], [6.113, 8.937, 12.184], [5.257, 3.793, 6.806], [1.049, 0.831, 7.944], [6.3, 7.337, 11.99], [5.643, 7.14, 6.152], [7.098, 10.354, 5.876], [4.478, 2.376, 10.664], [3.923, 8.363, 10.332], [0.276, 7.023, 7.48], [0.792, 0.648, 11.09], [5.017, 6.465, 12.625], [0.158, 3.104, 8.939], [8.124, 0.929, 5.215], [10.378, 7.188, 11.049], [5.228, 9.418, 17.4], [-0.755, 2.333, 23.238], [-0.755, 7.588, 23.236], [4.498, 3.486, 23.659], [3.266, 0.825, 17.552], [0.837, 9.355, 16.991], [7.999, 8.738, 23.661], [7.996, 10.173, 22.132], [-0.756, 0.559, 19.31], [7.921, 10.363, 20.038], [0.99, 8.736, 23.662], [6.245, 7.589, 23.241], [6.245, 1.084, 21.651], [2.744, 1.084, 21.649], [0.995, 4.922, 22.139], [4.496, 8.737, 23.668], [7.996, 6.295, 23.609], [4.206, 2.366, 19.552], [5.324, 5.988, 17.141], [8.812, 2.416, 19.226], [4.092, 10.22, 15.932], [1.567, 7.003, 19.569], [6.17, 9.662, 19.176], [5.089, 1.437, 15.688], [6.249, 3.81, 21.844], [2.745, 6.335, 21.654], [-0.752, 6.326, 21.656], [6.859, 7.737, 18.676], [-0.753, 3.801, 21.847], [2.745, 7.586, 23.24], [4.492, 1.046, 23.606], [0.994, 10.171, 22.131], [-0.075, 7.78, 16.284], [-0.755, 9.05, 21.838], [0.998, 6.293, 23.61], [4.497, 4.926, 22.135], [7.694, 7.604, 15.9], [2.782, 0.793, 19.528], [8.21, 5.548, 17.786], [4.495, 10.174, 22.137], [7.999, 4.924, 22.138], [6.29, 5.659, 18.841], [4.659, 4.987, 20.003], [4.432, 10.04, 20.037], [4.833, 2.307, 17.475], [4.752, 8.613, 14.966], [0.993, 3.483, 23.667], [1.935, 8.58, 18.424], [2.746, 3.809, 21.85], [6.264, 1.1, 18.496], [1.033, 4.87, 20.056], [2.888, 4.056, 19.344], [3.214, 3.569, 17.346], [7.994, 1.043, 23.605], [2.746, 9.057, 21.852], [-0.755, 1.077, 21.653], [7.77, 4.581, 20.056], [6.232, 3.614, 18.217], [6.244, 6.336, 21.657], [1.623, 2.41, 19.2], [8.881, 7.524, 17.539], [7.996, 3.485, 23.664], [4.493, 6.295, 23.609], [2.702, 5.953, 18.495], [6.246, 2.34, 23.234], [-0.843, 4.582, 18.922], [6.244, 9.058, 21.85], [0.994, 1.041, 23.603], [2.744, 2.336, 23.235], [6.895, 2.561, 19.8], [0.991, 10.385, 20.071], [-0.23, 6.622, 18.833], [8.052, 4.694, 11.21], [1.318, 2.037, 15.063], [2.688, 8.225, 13.572], [8.264, 5.434, 14.901], [5.834, 7.744, 16.411], [2.186, 9.704, 15.57], [0.747, 3.562, 13.025], [7.624, 1.733, 14.368], [0.073, 3.93, 17.366], [1.309, 2.446, 17.029], [-1.061, 9.337, 18.207], [9.063, 9.09, 13.655], [2.959, 5.767, 16.119], [0.268, 0.791, 17.519]]}, "run_times": ["melt and quench of 2 cells with the learned potential PET-MAD, 64 runs (158 atoms): 2,250 to 5,019 s each on 4 vCPUs (AMD EPYC, Intel Xeon).", "r²SCAN relaxation, 125 runs (158 atoms): 89 to 966 s each on 16 vCPUs (AMD EPYC, Intel Xeon).", "HSE06 single point, 4 runs (158 atoms): 521 to 695 s each on 16 vCPUs (AMD EPYC, Intel Xeon)."]}